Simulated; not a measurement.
{"title": "Ligand's removal by a hydrogen atom, on α-cristobalite SiO₂(101) with 4.9 single silanols per nm²: first MoOCl₄ binds at O–H and loses Cl as HCl; and in this step an H atom takes the grafted group's Cl, as HCl", "sort": "ligand's removal by a hydrogen atom", "process": "Steps of this sort occur in a plasma's half-cycle of atomic layer deposition. These molecules and this surface are one of many combinations that were calculated for comparison, and need not be a working process.", "equation": "O–MoOCl₃* + H → O–MoOCl₂* + HCl", "notation": "A star marks what is bound to the surface. The atoms before a grafted atom count the surface's hydrogens that its ligands have taken, and it may be bonded to more.", "surface": "α-cristobalite SiO₂(101) with 4.9 single silanols per nm², carrying the product of O–H* + MoOCl₄ → O–MoOCl₃* + HCl. Its Mo atom is bonded to one O of the face's own", "molecules": ["MoOCl₄, tetrachlorooxomolybdenum", "H, hydrogen atom", "HCl, hydrogen chloride"], "series": [{"series": "on α-cristobalite SiO₂(101) with 4.9 single silanols per nm²: first MOCl₄ binds at O–H and loses Cl as HCl; and in this step an H atom takes the grafted group's Cl, as HCl", "what_changes": "the central atom M", "here": "Mo"}, {"series": "on α-cristobalite SiO₂(101) with 4.9 single silanols per nm²: first a precursor of Mo binds at O–H and loses Cl as HCl; and in this step an H atom takes the grafted group's Cl, as HCl", "what_changes": "the rest of the precursor", "here": "MoOCl₄"}], "method": {"slab": "The slab was cut from the bulk crystal, with two sheets of tetrahedra. Its lowest layers are held at the bulk's places, and their cut bonds are capped with H. Its top was annealed with the learned potential PET-MAD-S 1.6, and r²SCAN+rVV10 then chose among several forms. The cell has r²SCAN+rVV10's own lattice constants. For this record DFT relaxed all but the 40 held atoms of the slab's 116 (MoSi₃₂H₁₅O₆₅Cl₃), in a periodic cell of 12.86 by 12.86 Å at 99° (1.63 nm²) that is 25 Å high.", "dft": "Plane-wave PAW DFT in our DFT code, with a cutoff of 540 eV (around which the plane waves fade out), the Γ point alone, Gaussian smearing of 0.01 eV and a dipole correction. Each gas is one molecule in a box, at the same cutoff. Structures were converged on r²SCAN+rVV10's own forces, to 0.03 eV/Å unless a doubt says otherwise, by our optimiser, in which a learned potential only chooses the next point. Each energy is then a single point with a search for lower electronic states, magnetic ones included. The values in HSE06-D3(BJ), rev-vdW-DF2, RPBE and ωB97M-V are such single points on r²SCAN+rVV10's structures, and not those methods' own minima or saddles. RPBE has no dispersion term, so can put a state that dispersion binds, as it does a large adsorbed molecule, far too high.", "search": "The radical was set down by rule at the 2 most open sites, and the path was sought in DFT from there. A wider search, with a learned potential, gave no path that DFT followed without other bonds changing. Another path, or another reaction altogether, may exist.", "zero_point_terms": "They are harmonic, from the vibrations of 7 atoms at and around the reacting bonds, with all the others held. Each is for r²SCAN+rVV10's own states, and needn't suit a method whose value is between others.", "warnings": "The optimiser's points go through the program's interface for dynamics, which can warn of a trajectory's energy whenever the search jumps to an unrelated structure. A real change of electronic state at a given structure shows against its single point, and is then listed as a doubt."}, "known_errors": ["This sort of step hasn't been checked against measurements. Where 17 of our saddles' energies from the gas were set against experiments, mostly for small molecules on silicon and metals, r²SCAN+rVV10 was off by 0.38 eV on average (70% of their mean size), and too low in 16. On the same structures the error was 0.30 eV (55%) in rev-vdW-DF2, 0.28 eV (51%) in RPBE.", "On our structures, mostly of non-metals, VASP's single points repeated 133 of r²SCAN+rVV10's barriers to 0.008 eV on average (1% of their mean size), and 159 reaction energies to 0.012 eV (1%). A finer k-mesh moved such values by under 0.01 eV on average (under 1%), and by 0.17 eV at most.", "Energies are electronic ones, extrapolated to no smearing, with no zero-point, thermal or entropy terms and no spin–orbit coupling. They hold for this slab and coverage, and the slab's size wasn't varied for this case."], "reacting_bonds": {"where_the_product's_search_began": "at the ligand's Cl", "bonds_to_form": ["H117–Cl116"], "bonds_free_to_break_or_stay": ["Mo112–Cl116"]}, "outcome": "No path for this step was found, so the barrier is unknown. One search ended thus: “It reacted in another way first.” The product is the lowest that a separate search with the potential found, relaxed by DFT.", "values": [{"quantity": "barrier", "definition": "No path was found.", "eV": null}, {"quantity": "reaction energy", "definition": "The energy of the products apart less that of the reactants apart. It's negative where the step releases energy.", "eV": {"r²SCAN+rVV10": -2.14, "HSE06-D3(BJ)": -2.39, "rev-vdW-DF2": -2.05, "RPBE": -2.18, "ωB97M-V": -2.75}, "agreement": "The slab's 4 methods with dispersion agree on the sign, and span 0.70 eV, or 33% of r²SCAN+rVV10's value. RPBE, without dispersion, has the same sign as r²SCAN+rVV10.", "zero_point_term_to_add_eV": {"r²SCAN+rVV10": 0.14}}], "states": {"about": "All of these are r²SCAN+rVV10's, unless a key names another method. An atom's number is its place in the cell, and a bonded neighbour is any atom within about 1.3 times the sum of the covalent radii, which at a saddle can be a mere contact. Stiff vibrations are the harmonic ones above 1300 cm⁻¹, of the atoms around the reacting bonds alone. Atoms' moments are Hirshfeld's. A slab's gap and edges are those of the whole thin slab at its k-points, surface states and underside included, so they aren't the material's own. Where a molecule has no bound empty level, its LUMO is a state of its box. The dipole is the whole cell's, and is positive where its positive end is on top.", "in_order": [{"state": "the surface before the step", "is": "a minimum", "lengths_Å": {"Mo112–Cl116": 2.32}, "bonded_neighbours_Å": {"Mo112": "O113 1.65, O106 1.84, Cl115 2.31, Cl116 2.32, Cl114 2.33", "Cl116": "Mo112 2.32"}, "bader_charges_e": {"Mo112": 2.55, "Cl116": -0.5}, "gap_eV": {"r²SCAN+rVV10": 2.03, "HSE06-D3(BJ)": 2.95}, "band_edges_from_the_vacuum_eV": {"r²SCAN+rVV10": {"highest_filled": -8.14, "lowest_empty": -6.11}, "HSE06-D3(BJ)": {"highest_filled": -8.8, "lowest_empty": -5.85}}, "dipole_e_Å": -0.1}, {"state": "the arriving gas", "is": "an atom of H", "bonded_neighbours_Å": {"H117": "none"}, "bader_charges_e": {"H117": 0.0}, "moments_muB": {"molecule": 1.0, "H117": 1.0}}, {"state": "the surface after the step", "is": "a minimum", "bonded_neighbours_Å": {"Mo112": "O113 1.66, O106 1.91, O100 2.35, Cl115 2.29, Cl114 2.32"}, "bader_charges_e": {"Mo112": 2.34}, "moments_muB": {"cell": 1.0, "Mo112": 0.8}, "gap_eV": {"r²SCAN+rVV10": 1.67, "HSE06-D3(BJ)": 3.0}, "band_edges_from_the_vacuum_eV": {"r²SCAN+rVV10": {"highest_filled": -6.04, "lowest_empty": -4.37}, "HSE06-D3(BJ)": {"highest_filled": -6.97, "lowest_empty": -3.97}}, "dipole_e_Å": -0.47, "other_bonds_since_the_reactants": "O100–Mo112 formed"}, {"state": "the leaving gas", "is": "a molecule of HCl", "lengths_Å": {"H117–Cl116": 1.28}, "stiff_vibrations_per_cm": [2970], "bonded_neighbours_Å": {"Cl116": "H117 1.28", "H117": "Cl116 1.28"}, "bader_charges_e": {"Cl116": -0.29, "H117": 0.29}, "homo_lumo_gap_eV": {"r²SCAN+rVV10": 7.77, "HSE06-D3(BJ)": 8.29}}]}, "structures": {"about": "Positions in Å of the reacting groups and the atoms that hold them, with the vacuum along +z. The slab is periodic in its plane, so two bonded atoms may be printed a cell apart. The minima and saddles are r²SCAN+rVV10's.", "the surface before the step": "O100 -0.32 1.85 13.75; O106 3.23 2.10 14.26; Mo112 3.62 1.21 15.82; O113 3.38 2.30 17.04; Cl114 1.52 0.19 15.81; Cl115 5.86 1.59 15.40; Cl116 4.33 -0.73 16.86", "the surface after the step": "O100 0.03 1.78 13.83; O106 2.97 2.01 14.13; Mo112 1.72 1.35 15.41; O113 0.91 2.43 16.37; Cl114 0.77 -0.77 15.44; Cl115 3.42 0.70 16.78"}, "run_times": ["search for the lowest product with the learned potential PET-MAD and D3(BJ), 2 runs (117 to 118 atoms): 650 to 896 s each on 16 vCPUs (AMD EPYC).", "first guesses at the step's saddles with the learned potential PET-MAD and D3(BJ) (118 atoms): 315 s on 16 vCPUs (AMD EPYC).", "relaxations with a learned potential, and not DFT (116 atoms): 19 s on one shared H100.", "checks of the proposed structures with the learned potential PET-MAD and D3(BJ) (118 atoms): 42 s on 8 vCPUs (AMD EPYC).", "r²SCAN+rVV10 relaxation in our DFT code, with the learned potential PET-MAD choosing the steps, 15 runs (112 to 116 atoms): 32 to 1,365 s each on 16 vCPUs (AMD EPYC, AMD EPYC 9755, Intel Xeon, Intel Xeon 6975P-C).", "r²SCAN+rVV10 single point in our DFT code, with a search for lower electronic states, 15 runs (112 to 116 atoms): 43 to 305 s each on 16 vCPUs (AMD EPYC, Intel Xeon, Intel Xeon Platinum 8259CL).", "r²SCAN+rVV10 relaxation of a molecule in our DFT code, with the learned potential PET-MAD choosing the steps, 3 runs (1 to 6 atoms): 16 to 42 s each on 8 vCPUs (AMD EPYC, Intel Xeon).", "r²SCAN+rVV10 single point of a molecule in our DFT code, with a search for lower electronic states, 3 runs (1 to 6 atoms): 27 to 60 s each on 8 vCPUs (AMD EPYC, Intel Xeon).", "r²SCAN+rVV10 search for saddles and their ends in our DFT code, with the learned potential PET-MAD choosing the steps, 2 runs (117 atoms): 5,059 to 12,871 s each on 16 vCPUs (Intel Xeon).", "rev-vdW-DF2 single point of a molecule in our DFT code, with a search for lower electronic states, 2 runs (1 to 2 atoms): 17 to 20 s each on 8 vCPUs (AMD EPYC, AMD EPYC 9755).", "RPBE single point of a molecule in our DFT code, with a search for lower electronic states, 2 runs (1 to 2 atoms): 10 to 12 s each on 8 vCPUs (AMD EPYC, AMD EPYC 9755).", "HSE06-D3(BJ) single point of a molecule in our DFT code, with a search for lower electronic states, 2 runs (1 to 2 atoms): 9 to 22 s each on 8 vCPUs (AMD EPYC, AMD EPYC 9755).", "ωB97M-V single point of a molecule in our DFT code, with a search for lower electronic states, 2 runs (1 to 2 atoms): 31 to 58 s each on 8 vCPUs (AMD EPYC, AMD EPYC 9755).", "rev-vdW-DF2 single point in our DFT code, with a search for lower electronic states, 4 runs (115 to 116 atoms): 54 to 262 s each on 16 vCPUs (AMD EPYC, Intel Xeon).", "RPBE single point in our DFT code, with a search for lower electronic states, 4 runs (115 to 116 atoms): 30 to 54 s each on 16 vCPUs (AMD EPYC).", "HSE06-D3(BJ) single point in our DFT code, with a search for lower electronic states (116 atoms): 12 s on one H200.", "ωB97M-V single point in our DFT code, with a search for lower electronic states (116 atoms): 27 s on one H200.", "HSE06-D3(BJ) single point in our DFT code, with a search for lower electronic states, 3 runs (115 to 116 atoms): 281 to 499 s each on 16 vCPUs (AMD EPYC, Intel Xeon, Intel Xeon 6975P-C).", "ωB97M-V single point in our DFT code, with a search for lower electronic states, 3 runs (115 to 116 atoms): 790 to 2,310 s each on 16 vCPUs (AMD EPYC, Intel Xeon).", "r²SCAN+rVV10 force constants by finite differences in our DFT code, 4 runs (115 to 116 atoms): 575 to 765 s each on 16 vCPUs (AMD EPYC, Intel Xeon).", "r²SCAN+rVV10 force constants by finite differences in our DFT code, 2 runs (1 to 2 atoms): 34 to 47 s each on 8 vCPUs (AMD EPYC, AMD EPYC 9755).", "search for the step's paths with the learned potential PET-MAD and D3(BJ) (117 atoms): 2,749 s on 16 vCPUs (AMD EPYC)."]}